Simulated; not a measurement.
{"formula": "K2Li12Te7", "space_group": "P-3", "property": "effective masses", "method": {"name": "r²SCAN without spin–orbit coupling or phonons, as the bare bands' conductivity masses, averaged over each edge's carriers at 300 K", "program": "The DFT code and BoltzTraP2 26.3.1", "known_error": "In our tests against HSE06 with spin–orbit coupling, r²SCAN's mean masses were 8% off for the electrons of 12 semiconductors and 13% off for the holes of nine, which were mostly too light."}, "notes": ["A carrier's mass is the harmonic mean over directions.", "The distance to the next band is the least at one k-point, among the states within 0.1 eV of the edge.", "Spin–orbit coupling on its heavy atoms can change the masses markedly.", "The remaining notes are on the crystal's structure and ground state.", "The gap in r²SCAN is typically 20 to 30% too narrow, by our tests."], "structure": {"cell": {"a": 11.35, "c": 4.512}, "sites": [["K", "2d", "1/3", "2/3", 0.2448], ["Li", "6g", 0.0532, 0.4302, 0.7508], ["Li", "6g", 0.1146, 0.2543, 0.2368], ["Te", "1a", 0, 0, 0], ["Te", "6g", 0.1099, 0.7035, 0.7426]], "relaxed_in": "r²SCAN", "starting_structure": "a calculated one from the Alexandria database"}, "values": {"electron_mass_mₑ": 0.95, "electron_masses_by_direction_mₑ": {"in the ab plane": 1.3, "along c": 0.63}, "electron_density_of_states_mass_mₑ": 2.2, "effective_density_of_conduction_states_at_300_K_per_cm3": 7.9e+19, "conduction_bottom_at": "L", "distance_to_the_next_conduction_band_eV": 0.11, "hole_mass_mₑ": 0.96, "hole_masses_by_direction_mₑ": {"in the ab plane": 25, "along c": 0.33}, "hole_density_of_states_mass_mₑ": 2.7, "effective_density_of_valence_states_at_300_K_per_cm3": 1.1e+20, "valence_top_at": "Γ", "distance_to_the_next_valence_band_eV": 0.43}, "ground_state": {"method": "r²SCAN", "program": "dft", "energy_above_hull_meV_per_atom": 23, "magnetic_order": "none"}, "run_times": {"this_property": ["r²SCAN single point with band energies, 6 runs (21 atoms, 20 k-points): from 7 s (bands at 28 k-points) to 41 s (bands at 320 k-points) on 16 vCPUs (Intel Xeon), summing to 3.3 min.", "BoltzTraP2, band interpolation and Boltzmann transport (21 atoms, 4 bands, 686 irreducible k-points): 20 s on 4 vCPUs (AMD EPYC).", "Together these used 55 vCPU-minutes."]}}